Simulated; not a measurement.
{"material": "amorphous SiO₂/largely crystalline HfO₂ with an oxide layer of 75% Ge and 25% Y", "family": "dipole layers between amorphous silica and largely crystalline hafnia", "design": {"dopant": "Ge", "codopant": "Y", "share": 25}, "added_cations_1e14_per_cm2": {"Ge": 5.44, "Y": 1.81}, "method": "Learned potentials made this structure. NEP89 quenched the two films, and PET-MAD relaxed them, and then, with every mass set to 25 u, melted the middle of the stack at 5000 K, held it at 3200 K for 4.5 ps, cooled it to 1400 K in 9 ps and then to 100 K, and relaxed it. r²SCAN at 500 eV (PAW, Γ point, dipole correction) then relaxed it for up to 12 steps, towards 0.12 eV/Å. Atoms tagged 0 stayed where the potentials put them, and those tagged 2 moved as one body. The undoped stacks' and crystalline oxides' values were calculated beforehand in the DFT code, with the same PAW files. A threshold shift is the vacuum step of a blank, which is the same stack with a layer of HfO₂, less this stack's.", "check_against_measurements": "This method missed its check: for six elements, differences between mean shifts were 0.32 V off, where 0.25 was allowed and predicting no change gives 0.44. That supports a large change's direction, and not its size. The other quantities are unchecked. No measured shift was compared for Ge. Measured with Y alone, in other stacks: −0.14 V for 0.1 nm of its oxide, and −0.22 V for 0.7 nm (Zheng et al., IEEE Transactions on Electron Devices, 2022).", "limits": "There is no silicon channel, gate metal or fixed charge, and the layer was put at the interface by hand. The potentials have no explicit long-range electrostatics. PET-MAD's energies favour large dipoles more than r²SCAN's do, so it probably exaggerates differences between layers. The slab's free faces can set its gap. The melt's height is fixed by an assumed volume for each oxide, which the added thickness mostly repeats.", "note": "This is one small glass. Its step scatters from glass to glass by 0.6 to 1.2 V, depending on the layer, so only the mean of many is a prediction. A state's shares are as the DFT code divides it among the atoms, and another division would give other shares.", "zero_of_the_shifts": "The blank only adds HfO₂ to HfO₂, which should shift nothing, yet its vacuum step lies 0.26 ± 0.05 V from that of the stack with no layer, for an unknown cause. So the zero of these shifts is unsure by about that much, and those from the blank were mostly more negative than the measured ones. This layer's mean shift is negative from the blank and positive from the stack with no layer, so the calculation doesn't show which way it moves a threshold.", "threshold_shift_of_all_cells_V": {"mean": -0.084, "standard_error": 0.071, "cells": 126, "mean_from_the_stack_with_no_layer": 0.177}, "r2SCAN": {"vacuum_step_hafnia_less_silica_eV": -1.974, "slab_gap_eV": 3.679, "highest_filled_state_shares": {"Si": 0.02, "O": 0.95, "Hf": 0.02, "Y": 0.01, "Ge": 0.0}, "lowest_empty_state_shares": {"Si": 0.0, "O": 0.43, "Hf": 0.52, "Y": 0.0, "Ge": 0.05}, "threshold_shift_V": 0.347, "largest_force_left_eV_per_angstrom": 0.074, "dopants": {"Ge": {"effective_coordination_number": 4.44, "oxygen_bond_angstrom": 1.789, "share_of_its_oxygens_on_Si": 0.18, "share_of_its_oxygens_on_Hf": 0.68}, "Y": {"effective_coordination_number": 5.0, "oxygen_bond_angstrom": 2.215, "share_of_its_oxygens_on_Si": 0.5, "share_of_its_oxygens_on_Hf": 0.4}}, "Si_O_Si_bridges": 43, "oxygens_on_one_Si": 10, "O_O_bonds": 0}, "structure_from_the_learned_potentials": {"cell_angstrom": [10.5, 10.5, 29.0], "elements": "Si Si O O Si O O Si O Si Si Si O O O O Si Si O O O O Si O O O O O Si O Si O O O O O Si O Si O Si O O O O O O O O O Si O Si Si Si Si O Si O O O O O Si Si O O O O O O Si O O O O O O Hf O O O O O Hf O O Hf O Hf O O Hf O O O Hf Hf O Hf Hf O O Hf O O O O Hf Hf O Hf Hf Hf O O O O Hf O O O O O O O Hf O Hf Hf O O Hf O O O O Hf Hf Hf O Hf O O O O Y Ge O O O Y O O O Ge Ge O O O Ge Ge O Ge O O O", "tags": "10011110111001011101001010100101101010011100011111101000111000010011101011221221211222222111112112122221121222212121111222111111212221212121112211111111111111111111111", "positions_angstrom": [[6.079, 3.08, 11.853], [10.06, 7.42, 6.229], [2.42, 7.739, 7.367], [3.64, 8.126, 9.703], [3.484, 10.374, 15.992], [0.746, 3.394, 9.492], [4.273, 3.731, 9.871], [6.4, 3.985, 6.775], [5.386, 10.172, 10.301], [2.137, 10.26, 13.287], [8.302, 1.473, 12.313], [7.18, 6.887, 5.923], [9.618, 8.591, 7.281], [1.602, 1.2, 13.624], [2.889, 2.609, 8.291], [0.826, 9.167, 9.823], [10.351, 2.29, 10.307], [7.961, 3.971, 9.489], [6.654, 5.325, 5.833], [9.748, 2.302, 11.872], [2.307, 5.9, 5.572], [6.117, 7.909, 5.192], [3.72, 4.283, 11.296], [0.992, 3.598, 6.765], [2.401, 3.642, 11.861], [8.722, 7.001, 5.363], [9.689, 7.625, 11.289], [6.251, 1.048, 8.339], [8.091, 9.01, 7.646], [5.025, 4.212, 12.312], [3.432, 8.661, 8.217], [3.325, 10.318, 12.104], [1.778, 4.786, 14.541], [0.709, 1.144, 8.213], [6.744, 3.54, 10.45], [4.889, 4.062, 7.345], [8.573, 6.428, 11.351], [2.571, 5.163, 8.046], [4.986, 8.916, 5.817], [0.91, 9.375, 12.6], [1.425, 0.06, 9.207], [7.102, 7.184, 11.356], [0.806, 8.001, 5.325], [0.138, 6.085, 6.99], [6.625, 2.439, 6.194], [5.883, 9.772, 12.737], [7.652, 0.88, 10.894], [8.604, 5.372, 10.101], [8.847, 5.479, 12.67], [8.961, 2.666, 9.468], [3.304, 7.281, 11.019], [2.778, 10.134, 8.21], [0.609, 8.44, 11.301], [1.266, 2.675, 8.1], [3.678, 4.028, 8.412], [6.469, 0.862, 6.714], [3.597, 5.776, 10.758], [4.859, 0.157, 11.767], [5.158, 1.727, 11.868], [7.447, 4.266, 7.974], [7.717, 10.283, 6.658], [4.834, 8.659, 7.423], [3.55, 8.438, 5.13], [6.792, 0.218, 9.663], [1.484, 5.181, 6.82], [7.299, 7.582, 7.408], [0.922, 1.023, 10.514], [7.769, 9.516, 9.144], [8.384, 0.404, 13.46], [5.354, 0.035, 5.79], [4.298, 7.71, 12.223], [2.321, 7.546, 5.752], [5.65, 9.54, 18.532], [9.511, 3.704, 14.833], [3.656, 4.404, 23.819], [6.101, 7.898, 23.866], [7.597, 1.781, 19.584], [6.421, 6.146, 22.054], [7.538, 0.898, 22.334], [4.072, 6.361, 15.775], [3.7, 6.143, 21.858], [8.821, 6.487, 15.272], [2.778, 7.933, 20.209], [8.954, 9.646, 21.857], [7.538, 4.397, 22.34], [8.908, 7.899, 23.815], [3.655, 0.899, 23.809], [2.289, 7.895, 22.336], [6.096, 0.894, 23.859], [5.995, 6.458, 15.64], [0.166, 10.085, 18.022], [0.03, 4.695, 19.644], [1.717, 1.012, 17.932], [0.709, 4.347, 16.964], [8.902, 0.9, 23.811], [10.319, 1.526, 16.438], [2.168, 5.839, 16.051], [10.202, 6.146, 23.443], [0.888, 7.339, 16.208], [2.289, 4.398, 22.34], [4.954, 9.644, 23.438], [6.42, 2.648, 22.052], [1.174, 9.647, 22.056], [6.741, 4.164, 18.55], [6.815, 4.832, 14.768], [6.1, 4.393, 23.87], [0.138, 7.871, 20.143], [8.948, 2.652, 21.858], [4.952, 6.145, 23.446], [2.286, 0.898, 22.338], [3.699, 2.654, 21.86], [9.477, 6.379, 19.847], [7.541, 7.896, 22.34], [4.103, 2.687, 19.705], [1.17, 6.146, 22.049], [2.505, 0.68, 19.888], [5.159, 7.333, 19.341], [7.922, 7.853, 20.212], [9.355, 2.73, 19.82], [8.906, 4.404, 23.816], [3.702, 9.644, 21.854], [1.169, 2.647, 22.049], [8.605, 3.482, 17.73], [0.518, 2.517, 18.708], [5.021, 0.914, 19.864], [2.544, 4.279, 20.27], [6.475, 0.834, 18.236], [10.006, 0.902, 20.336], [10.201, 9.646, 23.445], [3.687, 6.151, 19.756], [0.851, 7.894, 23.866], [0.845, 0.898, 23.867], [4.951, 2.647, 23.445], [2.825, 2.869, 18.204], [0.849, 4.394, 23.866], [7.943, 4.51, 20.159], [3.658, 7.897, 23.808], [3.878, 9.604, 19.576], [10.2, 2.647, 23.443], [6.845, 7.916, 18.41], [5.568, 2.645, 17.981], [9.637, 9.564, 19.849], [6.425, 9.645, 22.046], [8.948, 6.148, 21.857], [2.833, 9.605, 14.661], [5.105, 4.481, 19.757], [6.953, 9.867, 14.867], [9.268, 0.06, 16.948], [6.54, 5.858, 17.58], [5.076, 0.035, 15.849], [6.499, 7.657, 14.037], [1.053, 3.161, 13.373], [3.12, 9.8, 17.605], [8.186, 9.815, 18.43], [7.345, 2.732, 12.806], [9.696, 7.533, 16.346], [9.874, 3.248, 16.542], [9.222, 9.174, 15.821], [2.493, 5.601, 18.157], [1.758, 7.324, 11.411], [5.982, 7.976, 12.435], [8.457, 5.058, 14.32], [9.012, 7.129, 17.947], [1.502, 4.108, 18.69], [7.703, 0.818, 16.512], [2.607, 1.219, 16.191], [6.696, 8.184, 16.447]]}, "structure_after_r2SCAN": {"cell_angstrom": [10.5, 10.5, 29.0], "elements": "Si Si O O Si O O Si O Si Si Si O O O O Si Si O O O O Si O O O O O Si O Si O O O O O Si O Si O Si O O O O O O O O O Si O Si Si Si Si O Si O O O O O Si Si O O O O O O Si O O O O O O Hf O O O O O Hf O O Hf O Hf O O Hf O O O Hf Hf O Hf Hf O O Hf O O O O Hf Hf O Hf Hf Hf O O O O Hf O O O O O O O Hf O Hf Hf O O Hf O O O O Hf Hf Hf O Hf O O O O Y Ge O O O Y O O O Ge Ge O O O Ge Ge O Ge O O O", "tags": "10011110111001011101001010100101101010011100011111101000111000010011101011221221211222222111112112122221121222212121111222111111212221212121112211111111111111111111111", "positions_angstrom": [[6.112, 3.136, 11.846], [10.06, 7.42, 6.229], [2.42, 7.739, 7.367], [3.66, 8.158, 9.708], [3.606, 10.622, 15.932], [0.779, 3.426, 9.482], [4.294, 3.761, 9.864], [6.4, 3.985, 6.775], [5.435, 10.176, 10.302], [2.188, 10.368, 13.261], [8.355, 1.547, 12.266], [7.18, 6.887, 5.923], [9.618, 8.591, 7.281], [1.624, 1.298, 13.577], [2.889, 2.609, 8.291], [0.886, 9.192, 9.85], [10.38, 2.339, 10.298], [7.999, 4.032, 9.481], [6.654, 5.325, 5.833], [9.779, 2.397, 11.848], [2.307, 5.9, 5.572], [6.117, 7.909, 5.192], [3.754, 4.328, 11.287], [0.992, 3.598, 6.765], [2.422, 3.686, 11.819], [8.722, 7.001, 5.363], [9.748, 7.693, 11.287], [6.251, 1.048, 8.339], [8.091, 9.01, 7.646], [5.047, 4.25, 12.313], [3.432, 8.661, 8.217], [3.35, 10.393, 12.056], [1.989, 4.898, 14.48], [0.709, 1.144, 8.213], [6.796, 3.632, 10.469], [4.889, 4.062, 7.345], [8.617, 6.517, 11.299], [2.571, 5.163, 8.046], [4.986, 8.916, 5.817], [0.974, 9.436, 12.623], [1.447, 0.082, 9.212], [7.153, 7.282, 11.292], [0.806, 8.001, 5.325], [0.138, 6.085, 6.99], [6.625, 2.439, 6.194], [5.909, 9.876, 12.73], [7.696, 0.939, 10.856], [8.651, 5.444, 10.061], [8.887, 5.584, 12.626], [8.995, 2.724, 9.45], [3.362, 7.326, 11.039], [2.778, 10.134, 8.21], [0.674, 8.487, 11.332], [1.266, 2.675, 8.1], [3.678, 4.028, 8.412], [6.469, 0.862, 6.714], [3.644, 5.823, 10.761], [4.887, 0.225, 11.734], [5.183, 1.792, 11.804], [7.447, 4.266, 7.974], [7.717, 10.283, 6.658], [4.834, 8.659, 7.423], [3.55, 8.438, 5.13], [6.829, 0.238, 9.654], [1.484, 5.181, 6.82], [7.299, 7.582, 7.408], [0.938, 1.06, 10.509], [7.799, 9.532, 9.143], [8.49, 0.465, 13.39], [5.354, 0.035, 5.79], [4.384, 7.766, 12.218], [2.321, 7.546, 5.752], [5.799, 9.825, 18.5], [9.606, 3.924, 14.786], [3.801, 4.718, 23.722], [6.246, 8.212, 23.769], [7.714, 2.084, 19.475], [6.566, 6.46, 21.957], [7.683, 1.212, 22.237], [4.211, 6.583, 15.711], [3.845, 6.457, 21.761], [8.816, 6.663, 15.274], [2.926, 8.241, 20.12], [9.1, 9.96, 21.76], [7.683, 4.711, 22.243], [9.054, 8.212, 23.718], [3.8, 1.213, 23.712], [2.434, 8.209, 22.239], [6.241, 1.208, 23.762], [6.13, 6.666, 15.593], [0.299, 10.35, 17.923], [0.169, 4.994, 19.552], [1.829, 1.3, 17.841], [0.816, 4.628, 16.876], [9.047, 1.214, 23.714], [10.449, 1.788, 16.36], [2.302, 6.052, 15.925], [10.348, 6.46, 23.346], [0.969, 7.517, 15.976], [2.434, 4.711, 22.243], [5.099, 9.958, 23.341], [6.565, 2.962, 21.955], [1.32, 9.961, 21.959], [6.864, 4.434, 18.496], [6.872, 4.985, 14.733], [6.245, 4.707, 23.773], [0.28, 8.16, 20.067], [9.093, 2.965, 21.761], [5.097, 6.459, 23.349], [2.431, 1.212, 22.242], [3.844, 2.968, 21.763], [9.617, 6.67, 19.757], [7.686, 8.21, 22.243], [4.222, 2.983, 19.593], [1.315, 6.46, 21.952], [2.639, 1.0, 19.796], [5.298, 7.578, 19.225], [8.072, 8.17, 20.117], [9.484, 3.014, 19.725], [9.052, 4.718, 23.719], [3.847, 9.958, 21.757], [1.314, 2.961, 21.952], [8.725, 3.752, 17.664], [0.647, 2.809, 18.617], [5.147, 1.219, 19.77], [2.671, 4.577, 20.17], [6.596, 1.119, 18.118], [10.12, 1.187, 20.232], [10.346, 9.96, 23.348], [3.806, 6.452, 19.653], [0.996, 8.208, 23.769], [0.99, 1.212, 23.77], [5.096, 2.961, 23.348], [2.945, 3.175, 18.085], [0.994, 4.708, 23.769], [8.083, 4.812, 20.08], [3.803, 8.211, 23.711], [4.011, 9.915, 19.493], [10.345, 2.961, 23.346], [6.976, 8.194, 18.322], [5.684, 2.931, 17.898], [9.767, 9.841, 19.744], [6.57, 9.959, 21.949], [9.093, 6.462, 21.76], [2.957, 9.8, 14.638], [5.226, 4.771, 19.681], [7.046, 10.064, 14.807], [9.391, 0.309, 16.844], [6.709, 6.118, 17.526], [5.196, 0.305, 15.817], [6.652, 7.8, 13.969], [1.128, 3.283, 13.388], [3.244, 10.075, 17.541], [8.317, 10.105, 18.322], [7.367, 2.759, 12.802], [9.794, 7.752, 16.225], [9.995, 3.504, 16.49], [9.334, 9.405, 15.734], [2.614, 5.9, 18.048], [1.828, 7.378, 11.475], [6.061, 8.089, 12.389], [8.508, 5.236, 14.283], [9.168, 7.427, 17.864], [1.63, 4.407, 18.587], [7.831, 1.078, 16.398], [2.735, 1.477, 16.106], [6.78, 8.438, 16.374]]}, "run_times": ["melt and quench of 2 cells with the learned potential PET-MAD, 64 runs (167 atoms): 2,322 to 6,673 s each on 4 vCPUs (AMD EPYC, Intel Xeon).", "r²SCAN relaxation, 127 runs (167 atoms): 107 to 737 s each on 16 vCPUs (AMD EPYC, Intel Xeon).", "HSE06 single point, 4 runs (167 atoms): 471 to 529 s each on 16 vCPUs (AMD EPYC)."]}